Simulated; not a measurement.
{"formula": "CuAs2O4", "space_group": "P4_2/mbc", "property": "the elastic constants, and the bulk, shear and Young's moduli", "method": {"name": "small strains, starting from the crystal as relaxed in r²SCAN", "program": "VASP 6.6.1", "run_in": "r²SCAN", "as_run": ["VASP strained the relaxed crystal, in r²SCAN."], "by_quantity": ["bulk modulus: r²SCAN, Hill's mean"], "in_general": "The cell is strained slightly along each independent direction, its atoms are relaxed, and the elastic constants are read from the stresses, in the ground state's own method and magnetic order. The moduli are Hill's means for a dense polycrystal at 0 K. They say how a perfect crystal gives at first, and nothing of when it yields or breaks. Our DFT code, VASP or ABINIT gives the forces and stresses, and our own scripts fit the constants to them. Outside our DFT code they also relax the atoms, and they correct VASP's stress for its cutoff."}, "notes": ["VASP strained the relaxed crystal, in r²SCAN."], "caution": "Some of these results are doubtful; see the notes after them.", "structure": {"cell": {"a": 8.69, "c": 5.546}, "sites": [["Cu", "4d", 0, 0.5, 0.25], ["As", "8h", 0.1585, 0.2035, 0], ["O", "8g", 0.2045, 0.7045, 0.25], ["O", "8h", 0.1223, 0.4043, 0]], "relaxed_in": "r²SCAN", "starting_structure": "a measured one from the Crystallography Open Database"}, "values": {"bulk_modulus_in_GPa": 34, "shear_modulus_in_GPa": 17, "Young's_modulus_in_GPa": 44}, "notes_on_the_results": {"notes": ["Elastic constants in GPa (atoms relaxed under strains of about 1%, x along a and y in the plane of a and b): C₁₁ = 34.8, C₁₂ = 26.7, C₁₃ = 17.2, C₃₃ = 162, C₄₄ = 16.8, C₆₆ = 24.4.", "A polycrystal, by Hill's mean: bulk modulus 34.5 GPa, shear modulus 17.2 GPa, Young's modulus 44.3 GPa, Poisson's ratio 0.29. The crystal is so anisotropic that the mean is only a rough guide, since Reuss's and Voigt's bounds put the shear modulus between 11.5 and 23.0 GPa."]}, "run_times": {"this_calculation": ["The learned potential PET-OMat, finite-difference Hessian to precondition DFT's relaxation, 5 runs (28 atoms): 10 to 15 s each on 4 vCPUs (Intel Xeon), summing to 66 s.", "VASP, r²SCAN relaxation in a fixed cell for the elastic constants, 2 runs (28 atoms, 54 k-points, spin-polarised, 6 steps): 42 to 56 min each on 32 vCPUs (AMD EPYC).", "VASP, r²SCAN relaxation in a fixed cell for the elastic constants, 3 runs (28 atoms, 54 k-points, spin-polarised): from 22 min (2 steps) to 37 min (5 steps) on 16 vCPUs, summing to 94 min.", "Together these used 78 vCPU-hours."]}}